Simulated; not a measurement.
{"formula": "NpP2BrO8", "space_group": "P-1", "property": "Bader charges", "method": {"name": "r²SCAN, with Bader's analysis of the density", "program": "our DFT code", "known_error": "In our tests on over 100 crystals, our DFT code's and VASP's mean charges of an element differed by 0.01 e in the median, and by about 0.3 e at most, in perchlorates, where our DFT code's match a calculation with all the electrons."}, "notes": ["Sites are numbered by element in the order of the structure's list, and are given only where an element's atoms differ by 0.05 e or more.", "A Bader charge is not an oxidation state: in a salt it's usually smaller, and in an alloy it also counts how the atoms share the space.", "Our own script averages the atoms' charges, and gives any maximum of the density on a bond between two like atoms of a non-metal or metalloid to those atoms.", "The values leave out spin–orbit coupling.", "The remaining notes are on the crystal's structure and ground state.", "A partly filled 5f shell has several states in r²SCAN, and a calculation can end in one that is up to 0.1 eV per atom above the lowest, with another gap and another ranking of the magnetic orders. An order of the 5f electrons can distort a crystal far more here than it really does: in our tests it strained a cubic one by 3.5%.", "The ground state's moments on neptunium are the spins alone, without the orbital moments that spin–orbit coupling brings. The real moments on neptunium, and their order, may be quite different, or they may vanish.", "r²SCAN puts the filled 5f levels of neptunium too high and the empty ones too low, so the real gap may be much wider than r²SCAN's, as it was by 1.5 to 2 eV in our tests of three dioxides.", "r²SCAN can choose the wrong magnetic order, or give one to a crystal that really has none."], "caution": "The crystal's structure or ground state is in some doubt; see the notes after the results.", "structure": {"cell": {"a": 5.457, "b": 5.48, "c": 7.652, "alpha": 82.47, "beta": 89.19, "gamma": 61.42}, "sites": [["Np", "1a", 0, 0, 0], ["P", "2i", 0.3233, 0.3988, 0.7767], ["Br", "1f", 0.5, 0, 0.5], ["O", "2i", 0.1567, 0.7041, 0.8118], ["O", "2i", 0.2144, 0.2206, 0.8914], ["O", "2i", 0.2984, 0.3904, 0.5809], ["O", "2i", 0.3658, 0.7176, 0.1587]], "relaxed_in": "r²SCAN", "starting_structure": "a calculated one from the Alexandria database"}, "values": {"mean_charges_e": {"Np": 2.92, "P": 3.88, "Br": 0.39, "O": -1.38}, "charges_of_unlike_sites_e": {"O1": -1.42, "O2": -1.42, "O3": -1.32, "O4": -1.38}, "mean_basin_volumes_Å3": {"Np": 15.5, "P": 2.9, "Br": 33.3, "O": 16.9}}, "ground_state": {"method": "r²SCAN", "program": "our DFT code", "energy_above_hull_meV_per_atom": 67, "magnetic_order": "ferromagnetic", "kind_of_order_is_decided_in_this_method": false}, "notes_on_the_results": {"notes": ["The basins leave out 5% of the cell, where the density is under 0.001 electrons per bohr³.", "The remaining notes are on the crystal's structure and ground state.", "The crystal's relaxation began in space group C2/m with 12 atoms in the primitive cell, and didn't keep that symmetry.", "The magnetic order is undecided, since an order that lay near or below parallel spins in rougher runs has no final run on this structure."]}, "run_times": {"this_property": ["Our DFT code, r²SCAN single point with Bader charges (24 atoms, 120 k-points, spin-polarised): 4.2 min on 16 vCPUs (Intel Xeon)."]}}